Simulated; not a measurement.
{"formula": "Mg2PdAu5", "space_group": "Pbam", "property": "electric field gradients and quadrupole couplings", "method": {"name": "r²SCAN", "program": "our DFT code", "known_error": "These runs use's own PAW data, which differ from the ground state's."}, "notes": ["The gradients are for atoms at rest. Vzz is the tensor's principal value of largest size. A coupling is the size of eQVzz/h, for the isotope's tabulated quadrupole moment Q (Stone, IAEA, INDC(NDS)-0833, 2021). A site's number counts its element's sites in the structure's order.", "Spin–orbit coupling is left out, which can move the gradients at and beside Au. In our tests it moved some heavy elements' by next to nothing, and Bi's in Bi₂Se₃ by over half."], "caution": "Some of these results are doubtful; see the notes after them.", "structure": {"cell": {"a": 5.767, "b": 11.459, "c": 4.071}, "sites": [["Mg", "4g", 0.2431, 0.1218, 0], ["Pd", "2b", 0, 0, 0.5], ["Au", "2d", 0, 0.5, 0.5], ["Au", "4g", 0.2473, 0.8764, 0], ["Au", "4h", 0.0013, 0.7506, 0.5]], "relaxed_in": "r²SCAN", "starting_structure": "a calculated one from the Alexandria database"}, "values": {"sites": {"Mg": {"Vzz_1e21_V_per_m2": -0.08, "asymmetry": 0.97, "isotope": "25Mg", "quadrupole_coupling_size_MHz": 0.4, "highest_NQR_line_MHz": 0.107}, "Pd": {"Vzz_1e21_V_per_m2": -4.22, "asymmetry": 0.06, "isotope": "105Pd", "quadrupole_coupling_size_MHz": 67.3, "highest_NQR_line_MHz": 20.2}, "Au1": {"Vzz_1e21_V_per_m2": -10.6, "asymmetry": 0.28, "Vzz_axis": "at 45° to its shortest bond (to Au)", "isotope": "197Au", "quadrupole_coupling_size_MHz": 141, "highest_NQR_line_MHz": 71.2}, "Au2": {"Vzz_1e21_V_per_m2": -10.6, "asymmetry": 0.2, "Vzz_axis": "along c", "isotope": "197Au", "quadrupole_coupling_size_MHz": 140, "highest_NQR_line_MHz": 70.5}, "Au3": {"Vzz_1e21_V_per_m2": -9.75, "asymmetry": 0.21, "Vzz_axis": "at 39° to its shortest bond (to Pd)", "isotope": "197Au", "quadrupole_coupling_size_MHz": 129, "highest_NQR_line_MHz": 65.0}}}, "ground_state": {"method": "r²SCAN", "program": "our DFT code", "energy_above_hull_meV_per_atom": 14, "magnetic_order": "none"}, "notes_on_the_results": {"notes": ["By Löwdin's projections in our DFT code, Au1's d orbitals hold 9.78 electrons, and dxy + dx²−y² − (dxz + dyz)/2 − dz² is +0.02, with z along the axis of Vzz; Au2's d orbitals hold 9.78 electrons, and dxy + dx²−y² − (dxz + dyz)/2 − dz² is +0.02, with z along the axis of Vzz; Au3's d orbitals hold 9.78 electrons, and dxy + dx²−y² − (dxz + dyz)/2 − dz² is +0.02, with z along the axis of Vzz. These counts move charge from anions to cations, so they compare only between sites with like neighbours, and to about 0.03 electron. A positive imbalance makes Vzz more positive, but uneven p orbitals, which aren't counted, often outweigh it.", "The gradient at Pd is what is left of large parts that cancel. In our repeats of gradients over 0.3 × 10²¹ V/m² that passed our other checks, our DFT code's and VASP's sizes differed by over a quarter at 3 of 36 sites of Pd.", "The gradient at Au1, Au2 and Au3 is less sure than the known error says. Those of linear gold(I) were 11 to 38% too small, and those of square-planar gold(III) up to 1.9 mm/s off, most of all where the measured one is near zero.", "At Mg and Pd, a coarser mesh of k-points may change the gradient by up to a quarter, or by 0.04 × 10²¹ V/m² where it is small.", "Where the asymmetry is near 1, Vzz's sign and axis say little."]}, "run_times": {"this_property": ["Our DFT code, r²SCAN single point with electric field gradients (16 atoms, 704 k-points): 2.1 min on 4 vCPUs (Intel Xeon).", "Our DFT code, r²SCAN single point with electric field gradients on a coarser k-mesh as a check (16 atoms, 324 k-points): 2.4 min on 4 vCPUs (Intel Xeon).", "Our DFT code, r²SCAN single point (16 atoms, 324 k-points): 33 s on 16 vCPUs (Intel Xeon).", "Together these used 27 vCPU-minutes."]}}